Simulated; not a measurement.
{"formula": "Rh3S4", "space_group": "C2/m", "property": "Bader charges", "method": {"name": "r²SCAN, with Bader's analysis of the density", "program": "our DFT code", "known_error": "In our tests on over 100 crystals, our DFT code's and VASP's mean charges of an element differed by 0.01 e in the median, and by about 0.3 e at most, in perchlorates, where our DFT code's match a calculation with all the electrons."}, "notes": ["Sites are numbered by element in the order of the structure's list, and are given only where an element's atoms differ by 0.05 e or more.", "A Bader charge is not an oxidation state: in a salt it's usually smaller, and in an alloy it also counts how the atoms share the space.", "Our own script averages the atoms' charges, and gives any maximum of the density on a bond between two like atoms of a non-metal or metalloid to those atoms.", "Electrons between the atoms, as in an electride, count as an atom's unless the density has a maximum there."], "caution": "The crystal's structure or ground state is in some doubt; see the notes after the results.", "values": {"mean_charges_e": {"Rh": 0.45, "S": -0.34}, "charges_of_unlike_sites_e": {"Rh1": 0.6, "Rh2": 0.59, "Rh3": 0.43, "Rh4": 0.36, "S1": -0.39, "S2": -0.41, "S3": -0.39, "S4": -0.23}, "mean_basin_volumes_Å3": {"Rh": 14.7, "S": 16.9}}, "structure": {"cell": {"a": 10.415, "b": 10.812, "c": 6.264, "beta": 107.86}, "sites": [["Rh", "2a", 0, 0, 0], ["Rh", "4h", 0, 0.1604, 0.5], ["Rh", "4i", 0.3504, 0, 0.5535], ["Rh", "8j", 0.1372, 0.3539, 0.0498], ["S", "4i", 0.1181, 0, 0.3888], ["S", "4i", 0.4158, 0, 0.2266], ["S", "8j", 0.126, 0.1583, 0.886], ["S", "8j", 0.1498, 0.2907, 0.3997]], "relaxed_in": "r²SCAN", "starting_structure": "a calculated one from the Materials Project"}, "ground_state": {"method": "r²SCAN", "program": "our DFT code", "energy_above_hull_meV_per_atom": 0, "magnetic_order": "none"}, "notes_on_the_results": {"notes": ["The remaining notes are on the crystal's structure and ground state.", "Learned potentials relaxed some other structures of this formula and put them higher, and DFT didn't calculate them, so one may still be lower."]}, "run_times": {"this_property": ["Our DFT code, r²SCAN single point with Bader charges (21 atoms, 288 k-points): 30 s on 16 vCPUs (AMD EPYC)."]}}